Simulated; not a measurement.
{"formula": "CaAg(SeO3)2", "space_group": "C2/c", "property": "electronic permittivity and Born charges", "method": {"name": "HSE06 perturbation theory, with the ions held, on the structure from r²SCAN, in its magnetic order and averaged over that order's domains", "program": "dft", "known_error": "In our tests of HSE06 on 15 magnetic insulators, beside four in which it gave no value or didn't finish, the electronic permittivity was typically 6% from the measured one, and no crystal's mean error was much over 10%, except in two compounds of Eu, whose values were 20 and 51% too high, but no tested crystal had a moment on a 4d or 5d metal."}, "notes": ["The indices and the reflectance, at normal incidence, hold well below the gap and above the vibrations, and the polarisability is by Clausius and Mossotti's relation. A single permittivity is a mean over directions, and the single index and the reflectance follow from the mean electronic permittivity. The principal indices are listed lowest first, and the birefringence is their spread.", "Tensors have x along a and y in the plane of a and b, and a Born tensor is that of the atom at its site's listed position, with a row for each direction of the field. An element's sites are numbered in the structure's order.", "The structure's stability wasn't tested in HSE06.", "The remaining notes are on the crystal's structure and ground state.", "r²SCAN can choose the wrong magnetic order, or give one to a crystal that really has none."], "caution": "Some of these results are doubtful; see the notes after them.", "structure": {"cell": {"a": 7.729, "b": 5.315, "c": 14.803, "beta": 91.59}, "sites": [["Ag", "4a", 0, 0, 0], ["Ca", "4e", 0, 0.0668, 0.25], ["Se", "8f", 0.1369, 0.4994, 0.1076], ["O", "8f", 0.0324, 0.2179, 0.621], ["O", "8f", 0.038, 0.2958, 0.4035], ["O", "8f", 0.202, 0.4295, 0.2128]], "relaxed_in": "r²SCAN", "starting_structure": "a calculated one from the Open Quantum Materials Database"}, "values": {"electronic_permittivity": 3.84, "refractive_index": 1.96, "principal_refractive_indices": [1.709, 1.971, 2.174], "birefringence": 0.464, "reflectance_below_the_gap": 0.105, "electronic_polarisability_Å3_per_formula_unit": 17.7, "electronic_permittivity_tensor": [[3.08, 0, 0.36], [0, 4.72, 0], [0.36, 0, 3.73]], "born_charges_e": [{"site": "Ag", "mean": 1.99, "tensor": [[1.06, -0.09, 0.28], [-0.32, 2.78, -0.27], [0.02, 0.04, 2.13]]}, {"site": "Ca", "mean": 2.64, "tensor": [[2.41, 0, -0.06], [0, 2.33, 0], [0.19, 0, 3.18]]}, {"site": "Se", "mean": 2.89, "tensor": [[2.44, -0.04, 0.54], [0.54, 4.19, 0.25], [1.25, -0.36, 2.06]]}, {"site": "O1", "mean": -1.8, "tensor": [[-1.15, -0.65, 0.05], [-1.1, -2.99, 0.02], [-0.38, -0.52, -1.24]]}, {"site": "O2", "mean": -1.79, "tensor": [[-1.62, 0.75, 0], [1.52, -2.49, 0.4], [-0.6, 0.56, -1.25]]}, {"site": "O3", "mean": -1.63, "tensor": [[-1.4, -0.01, -0.71], [-0.17, -1.26, 0.21], [-0.37, 0.37, -2.22]]}]}, "ground_state": {"method": "r²SCAN", "program": "dft", "energy_above_hull_meV_per_atom": 64, "magnetic_order": "antiferromagnetic"}, "notes_on_the_results": {"notes": ["Where the gap without exact exchange is narrow or closed, as it is here, HSE06's electronic permittivity can be far off.", "The remaining notes are on the crystal's structure and ground state.", "Without a U, the gap in r²SCAN of a compound with moments on an open d shell can be several times too narrow."]}, "run_times": {"this_property": ["HSE06 single point (40 atoms, 16 k-points, spin-polarised): 2.3 min on 16 vCPUs (Intel Xeon).", "HSE06 DFPT permittivity and Born charges with their ground state (40 atoms, 16 k-points, further k-points of its own for the field's response, spin-polarised): 30 min on 32 vCPUs (Intel Xeon).", "Together these used 16 vCPU-hours."]}}